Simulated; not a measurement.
{"formula": "HfNiPdAl", "space_group": "P6_3mc", "property": "orbital make-up of the electronic states", "method": {"name": "r²SCAN, with Löwdin's projections of the states", "program": "our DFT code", "known_error": "In our tests on 61 crystals, our DFT code and VASP agreed within 0.05 eV on a centre and 1 point on a share nine times in ten, but another choice of orbitals often changes a share by 10 to 60% of itself, and typically moves a centre by 0.1 eV, or by 0.3 for an early metal's d and 0.7 for a metal's p."}, "notes": ["Our DFT code projects the states on free atoms' orbitals, made orthogonal by Löwdin's method, and our own script averages over energy, so counts and shares are approximate.", "A shell's centre is the mean energy of the middle 80% of its filled states, over all its element's atoms, and its marks are the means around their 10% and 90% points. Its count includes its share of the bonds, so a formally empty shell has one too.", "Energies are from the Fermi level, and states are counted down to −12 eV, or −17 for Hf 5d and Al 3p. A shell may have gaps between its marks, so its centre is a mean and needn't be a level. Weight in a distant band can pull a mark far out, and the centre too.", "Densities of states are of both spins, and are converged to about 5%, except beside narrow peaks and in dips. Those at the Fermi level are averaged over about 0.1 eV, so beside a steep edge they take in its tail.", "The rest of the states lies in shells that aren't named, such as most elements' outer s, or in no orbital, as between the atoms. Most metals' empty p shells aren't projected on, so their neighbours' counts and shares take in part of that weight.", "These states are calculated without spin–orbit coupling, which would split Hf 5d."], "structure": {"cell": {"a": 4.161, "c": 8.293}, "sites": [["Hf", "2b", "1/3", "2/3", 0], ["Ni", "2b", "1/3", "2/3", 0.3353], ["Pd", "2b", "1/3", "2/3", 0.6639], ["Al", "2a", 0, 0, 0.2648]], "relaxed_in": "r²SCAN", "starting_structure": "a calculated one from the Open Quantum Materials Database"}, "values": {"filled_shells": {"Hf 5d": {"electrons_per_atom": 2.9, "centre_eV": -2.55, "lower_mark_eV": -5.6, "upper_mark_eV": -0.3}, "Ni 3d": {"electrons_per_atom": 8.8, "centre_eV": -1.98, "lower_mark_eV": -3.4, "upper_mark_eV": -1.2}, "Pd 4d": {"electrons_per_atom": 9.2, "centre_eV": -4.09, "lower_mark_eV": -5.3, "upper_mark_eV": -2.1}, "Al 3p": {"electrons_per_atom": 2.5, "centre_eV": -3.03, "lower_mark_eV": -6.0, "upper_mark_eV": -0.3}}, "states_at_the_fermi_level_per_eV_per_atom": 0.59, "mean_states_per_eV_per_atom_in_ranges_from_the_fermi_level": {"−1.5 to 0 eV": 0.76, "−0.3 to 0 eV": 0.71, "0 to 0.3 eV": 0.37, "0 to 1.5 eV": 0.42}, "shares_at_the_fermi_level_percent": {"Hf 5d": 35, "Al 3p": 28, "Ni 3d": 14, "Pd 4d": 7, "the rest": 15}, "states_at_the_fermi_level_per_eV_per_atom_of_its_element": {"Hf 5d": 0.83, "Ni 3d": 0.33, "Pd 4d": 0.16, "Al 3p": 0.66}}, "ground_state": {"method": "r²SCAN", "program": "our DFT code", "energy_above_hull_meV_per_atom": 31, "magnetic_order": "none"}, "notes_on_the_results": {"notes": ["Within 1.5 eV of the Fermi level the density of states, per eV and atom and averaged over about 0.1 eV, is highest (1.51) at the lower end of that range. Within 1.5 eV of the Fermi level it is lowest (0.22) at +0.40 eV."]}, "run_times": {"this_property": ["Our DFT code, r²SCAN single point with density of states (8 atoms, 500 k-points, 2,592-point k-mesh for the density of states): 2.1 min on 4 vCPUs (Intel Xeon)."]}}